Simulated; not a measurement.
{"layers_of": "NH3", "formula": "H3N", "series": "Only the coverage changes.", "face": "W(110)", "about": "Part of a network of reactions for the thermal atomic layer deposition of W on itself. The slab was cut from the crystal at rev-vdW-DF2's lattice (a = 3.172 Å), and is 6.7 Å thick, with its lowest 50% of atoms held. In rev-vdW-DF2's tests of this slab with Cl, CO and an adatom, a finer k-mesh than the energies' moved an energy of adsorption by up to 0.04 eV (2.1%), a wider cell (where the site was the same) by 0.010 eV (0.5%), and more held layers by 0.02 eV (0.8%), where the percentages are of those energies' mean size.", "method": "Plane-wave PAW DFT in our DFT code. rev-vdW-DF2 made the structures and vibrations, from starts that learned potentials proposed, and r²SCAN+rVV10, optB88-vdW and RPBE are single points on those structures. optB88-vdW is close kin to rev-vdW-DF2, so their agreement shows little. RPBE has no dispersion, so it binds large fragments too weakly, to the slab and to each other. A star marks what is adsorbed. Energies are electronic, with no zero-point energy unless they say so. PET-MAD ran with D3 dispersion. The slab is W64, with its lowest 32 atoms held, in a cell of 1.14 nm² by 22.5 Å, with a dipole correction. Its k-mesh is 3×3 for structures and 3×3 for energies, which are extrapolated from a Gaussian smearing of 0.2 eV. Each energy had a search for lower electronic states. rev-vdW-DF2's also tested for a magnet, and the other methods have spin only where it found one. Each layer is the lowest that was found with every copy whole and touching the slab, and with no atom of the slab over about 1.8 Å from its site. It has to repeat with the cell, so an order that doesn't fit is missed. Copies may not come within bonding distance, of about 1.25 single bonds, except by metal, Si or B atoms, or as bare P. Nothing here tests a layer against breaking up, or against a compound of the film.", "known_errors": ["Against 9 binding energies of H, O and small molecules on Ru, Rh and Ir, derived from measurements, the mean absolute error was 0.33 eV (29% of the mean size) in rev-vdW-DF2, 0.49 (43%) in r²SCAN+rVV10, 0.33 (29%) in optB88-vdW and 0.29 (25%) in RPBE. In rev-vdW-DF2, all of them were too strong. RPBE's error is mostly that of NH₃ and two alkanes, which it binds too weakly or not at all. In rev-vdW-DF2, 7 differences between them of over 0.2 eV (0.61 on average) were 25% off, and 100% had the right sign. So rev-vdW-DF2 missed our pass mark (0.2 eV and 25%, with differences under 50% off and 85% right in sign). Trends between faces are barely tested. No measured case had a halogen, a precursor or a large ligand, or was on Mo or a compound.", "Against the 7 densest layers seen in vacuum on Ru and Rh, the mean absolute error was 0.10 of a layer (17% of the mean size) in rev-vdW-DF2, 0.14 (23%) in r²SCAN+rVV10, 0.10 (17%) in optB88-vdW and 0.08 (14%) in RPBE. Ours end where one more molecule binds by under 30 kT, partly at assumed temperatures, and Cl's and Br's were 56% and 31% too dense in rev-vdW-DF2, though slow sticking may limit the measured ones. Against 2 measured falls of binding with coverage on Ru, the mean absolute error was 0.18 eV (41% of the mean size) in rev-vdW-DF2, 0.15 (34%) in r²SCAN+rVV10, 0.18 (40%) in optB88-vdW and 0.07 (16%) in RPBE. So rev-vdW-DF2 met our pass mark (20% in the layers, and 0.2 eV and 50% in the falls). No measured case was of a large ligand, or on Mo or a compound.", "For 42 random fragments and faces, a search twice as long from another seed differed by 0.010 eV a copy on average over 216 counts (4% of their mean change with coverage), and 0.24 at worst, where no atom of the slab had moved by over 0.8 Å. Where one had, it was 0.037 eV a copy on average over 69 counts (11% of their mean change with coverage), and 0.23 at worst.", "In 54 random cases with no spin in the narrower cells, VASP's r²SCAN+rVV10 gave the changes in a copy's mean energy with coverage within 0.011 eV of this program's on average (2.4% of their mean size), and 0.05 eV at worst."], "search": "At each count the learned potential PET-MAD began 80 to 96 relaxations, of ordered and random arrangements and of changes to the lowest. Another learned potential also ranked the lowest, with short anneals. DFT relaxed up to 4 of each count, and a lower one may exist.", "reaction": "NH3(g) → NH3*", "how_to_read": "A further copy's energy is the mean for those added since the row before. Structures have z from the clean slab's highest atom, and leave out H. Distances between copies leave out H. Only the last listed copy vibrates, with everything else still, and it needn't be a typical one.", "clean_face_in_rev-vdW-DF2": {"sides_Å": [[10.99, 0.0], [-3.66, 10.36]], "repeats_of_its_smallest_cell": 16, "work_function_eV": 5.02, "highest_atoms_Å": "W 0.00 0.00 -2.17; W -0.92 2.59 -2.17; W -1.83 5.18 -2.17; W -2.75 7.77 -2.17; W 2.75 0.00 -2.17; W 1.83 2.59 -2.17; W 0.92 5.18 -2.17; W 0.00 7.77 -2.17; W 5.49 0.00 -2.17; W 4.58 2.59 -2.17; W 3.66 5.18 -2.17; W 2.75 7.77 -2.17; W 8.24 0.00 -2.17; W 7.32 2.59 -2.17; W 6.41 5.18 -2.17; W 5.49 7.77 -2.17; W 0.92 1.30 0.00; W 0.00 3.88 0.00; W -0.92 6.47 0.00; W -1.83 9.06 0.00; W 3.66 1.30 0.00; W 2.75 3.88 0.00; W 1.83 6.47 0.00; W 0.92 9.06 0.00; W 6.41 1.29 0.00; W 5.49 3.89 0.00; W 4.58 6.47 0.00; W 3.66 9.06 0.00; W 9.16 1.29 0.00; W 8.24 3.88 0.00; W 7.32 6.47 0.00; W 6.41 9.06 0.00"}, "layers": [{"copies": 1, "per_nm²": 0.9, "each_further_copy_eV": {"rev-vdW-DF2": -1.21, "r²SCAN+rVV10": -1.33, "optB88-vdW": -1.2, "RPBE": -0.76, "range": "0.57 eV, 51% of their mean size (0.13 eV without RPBE)", "signs": "agree"}, "in_rev-vdW-DF2": {"copies_by_their_bonds": {"N to 1 W": 1}, "bonds_to_the_slab_Å": {"N–W": "2.29"}, "mean_bader_charge_e": 0.07, "work_function_eV": 4.27, "largest_move_of_a_slab_atom_Å": 0.12, "the_last_copy's_wavenumbers_cm-1": "100 108 128 340 566 592 1170 1573 1577 3300 3414 3423", "structure_Å": "N 0.02 3.87 2.41"}}, {"copies": 4, "per_nm²": 3.5, "each_further_copy_eV": {"rev-vdW-DF2": -1.01, "r²SCAN+rVV10": -1.1, "optB88-vdW": -0.99, "RPBE": -0.54, "range": "0.56 eV, 62% of their mean size (0.11 eV without RPBE)", "signs": "agree"}, "mean_of_all_copies_eV": {"rev-vdW-DF2": -1.06, "r²SCAN+rVV10": -1.16, "optB88-vdW": -1.04, "RPBE": -0.59}, "in_rev-vdW-DF2": {"copies_by_their_bonds": {"N to 1 W": 4}, "bonds_to_the_slab_Å": {"N–W": "2.29"}, "to_the_nearest_other_copy_Å": "5.43 to 5.49", "mean_bader_charge_e": 0.0, "work_function_eV": 2.86, "largest_move_of_a_slab_atom_Å": 0.11, "the_last_copy's_wavenumbers_cm-1": "99 111 125 338 552 581 1103 1554 1557 3271 3397 3410", "structure_Å": "N 5.46 3.90 2.40; N 0.03 3.87 2.39; N -1.80 9.04 2.39; N 3.69 9.05 2.39"}}, {"copies": 6, "per_nm²": 5.3, "each_further_copy_eV": {"rev-vdW-DF2": -0.55, "r²SCAN+rVV10": -0.58, "optB88-vdW": -0.55, "RPBE": 0.01, "range": "0.59 eV, 140% of their mean size (0.03 eV without RPBE)", "signs": "too near zero to tell"}, "mean_of_all_copies_eV": {"rev-vdW-DF2": -0.89, "r²SCAN+rVV10": -0.97, "optB88-vdW": -0.88, "RPBE": -0.39}, "in_rev-vdW-DF2": {"copies_by_their_bonds": {"N to 1 W": 6}, "bonds_to_the_slab_Å": {"N–W": "2.31"}, "to_the_nearest_other_copy_Å": "3.11 to 3.43", "mean_bader_charge_e": -0.06, "work_function_eV": 2.54, "largest_move_of_a_slab_atom_Å": 0.09, "the_last_copy's_wavenumbers_cm-1": "95 143 149 322 542 547 1072 1539 1557 3236 3358 3383", "structure_Å": "N 6.35 1.22 2.40; N 2.72 3.68 2.39; N -1.66 9.15 2.40; N 6.23 8.96 2.39; N 1.85 6.66 2.40; N 8.33 4.01 2.39"}}, {"copies": 8, "per_nm²": 7.0, "each_further_copy_eV": {"rev-vdW-DF2": -0.39, "r²SCAN+rVV10": -0.42, "optB88-vdW": -0.4, "RPBE": 0.26, "range": "0.68 eV, 185% of their mean size (0.03 eV without RPBE)", "signs": "differ, but only by RPBE's"}, "mean_of_all_copies_eV": {"rev-vdW-DF2": -0.76, "r²SCAN+rVV10": -0.83, "optB88-vdW": -0.76, "RPBE": -0.23}, "in_rev-vdW-DF2": {"copies_by_their_bonds": {"N to 1 W": 8}, "bonds_to_the_slab_Å": {"N–W": "2.33"}, "to_the_nearest_other_copy_Å": "3.06", "mean_bader_charge_e": -0.1, "work_function_eV": 2.44, "largest_move_of_a_slab_atom_Å": 0.08, "the_last_copy's_wavenumbers_cm-1": "142 165 285 292 488 521 1052 1540 1569 3186 3313 3350", "structure_Å": "N 0.14 3.73 2.40; N -1.69 8.91 2.39; N 3.51 1.45 2.39; N 6.56 1.14 2.40; N 6.25 9.21 2.39; N 8.09 4.04 2.40; N 4.72 6.32 2.40; N 1.68 6.62 2.40"}}, {"copies": 10, "per_nm²": 8.8, "each_further_copy_eV": {"rev-vdW-DF2": 0.23, "r²SCAN+rVV10": 0.16, "optB88-vdW": 0.22, "RPBE": 0.96, "range": "0.80 eV, 204% of their mean size (0.07 eV without RPBE)", "signs": "agree"}, "mean_of_all_copies_eV": {"rev-vdW-DF2": -0.57, "r²SCAN+rVV10": -0.63, "optB88-vdW": -0.56, "RPBE": 0.01}, "in_rev-vdW-DF2": {"copies_by_their_bonds": {"N to 1 W": 10}, "bonds_to_the_slab_Å": {"N–W": "2.31 to 2.45"}, "to_the_nearest_other_copy_Å": "2.92 to 3.05", "mean_bader_charge_e": -0.12, "work_function_eV": 2.43, "largest_move_of_a_slab_atom_Å": 0.07, "the_last_copy's_wavenumbers_cm-1": "190 218 293 423 460 492 1030 1567 1583 3179 3312 3330", "structure_Å": "N 1.16 8.69 2.43; N 4.14 6.58 2.43; N 6.03 4.18 2.43; N -1.73 9.67 2.43; N 6.32 8.84 2.40; N 6.22 1.14 2.40; N 9.21 1.37 2.40; N -1.36 6.51 2.39; N 2.93 3.47 2.39; N 0.04 3.94 2.38"}}], "denser_layers": "With 11 copies PET-MAD's relaxations left no such layer: a copy rose out of contact with the slab (32 starts). DFT didn't try that count. So the last row is where the search ended, and a real layer may saturate before or after it.", "lower_structures": ["In rev-vdW-DF2, with 10 in the cell, a start in which a copy rose out of contact with the slab ended 1.00 eV a cell lower, so that layer is at best metastable."], "whether_the_methods_agree_on_further_copies": {"margin_eV": 0.05, "on_each_member's_sign": {"agree": 3, "disagree": 1, "too_close_to_tell": 1}, "on_each_pair's_order": {"agree": 10, "disagree": 0}}, "at_equilibrium": {"about": "Which of these counts, or none, has the lowest free energy under 10 Pa of NH3 as an ideal gas. Every copy is given the last one's harmonic vibrations, or the nearest row's where that copy isn't bound as most are, with modes under 50 cm⁻¹ raised to that. The entropy of their arrangement is left out, so it's rough, and it says nothing of how fast the layer forms, or of whether it reacts instead.", "°C": [200, 300, 400], "copies": {"rev-vdW-DF2": [1, 0, 0], "r²SCAN+rVV10": [1, 0, 0], "optB88-vdW": [1, 0, 0], "RPBE": [0, 0, 0]}, "the_next_lowest_in_rev-vdW-DF2": ["0, at +0.06 eV a cell", "1, at +0.16 eV a cell", "1, at +0.38 eV a cell"]}, "doubts": ["Some of these results are doubtful; see the notes after them."], "notes_on_the_results": {"doubts": ["The layer of 10 had the program's warning on its electronic state: density in vacuum.", "The layer of 9 has no energy. In DFT a copy rose out of contact with the slab."]}, "run_times": ["a search for a fragment's layers with the learned potential PET-MAD (112 atoms): 3,162 s on 16 vCPUs (Intel Xeon).", "anneals by molecular dynamics, and relaxations with a learned potential, and not DFT, 6 runs (68 to 104 atoms): 89 to 148 s each on one shared H100.", "relaxations with a learned potential, and not DFT, 6 runs (68 to 104 atoms): 1 to 3 s each on one shared H100.", "rev-vdW-DF2 relaxation of a slab in our DFT code, 26 runs (64 to 104 atoms): 78 to 1,841 s each on 16 vCPUs (AMD EPYC, Intel Xeon).", "rev-vdW-DF2 single point on a slab in our DFT code, with a search for lower electronic states, 7 runs (64 to 104 atoms): 35 to 464 s each on 16 vCPUs (AMD EPYC).", "r²SCAN+rVV10 single point on a slab in our DFT code, with a search for lower electronic states, 6 runs (64 to 104 atoms): 113 to 292 s each on 16 vCPUs (AMD EPYC, Intel Xeon).", "optB88-vdW single point on a slab in our DFT code, with a search for lower electronic states, 6 runs (64 to 104 atoms): 49 to 134 s each on 16 vCPUs (AMD EPYC, Intel Xeon).", "RPBE single point on a slab in our DFT code, with a search for lower electronic states, 6 runs (64 to 104 atoms): 36 to 96 s each on 16 vCPUs (AMD EPYC, Intel Xeon).", "rev-vdW-DF2 force constants of an adsorbate by finite differences in our DFT code, 5 runs (68 to 104 atoms): 460 to 3,058 s each on 16 vCPUs (AMD EPYC, Intel Xeon)."]}